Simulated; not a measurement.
{"subject": "A step of wet etching: the Si–N bond of Si(NH₂)₃–N(SiH₃)₂, attacked in water by H₃PO₄, with 3 further water molecules", "context": "The cluster is a free molecule that stands for one site of silicon nitride, with no lattice to hold it. The etchant is met in hot phosphoric acid. Clusters and etchants are crossed systematically, so this needn't be a workable etch, and one step's rate isn't a film's etch rate.", "cluster_smiles": "N[Si:1](N)(N)[N:2]([SiH3])[SiH3]", "etchant_smiles": "[OH:3]P(O)(O)=O", "numbered_atoms": "1 is the centre, 2 leaves it, and 3 or an atom like it attacks. Protons on N, O, S and halogens are free to move, so the names are of the starting forms.", "total_charge": 0, "method": {"search": "A learned potential (OrbMol-v2), with a correction for the solvent that we fitted to DFT, searched at random for the complexes, intermediates and saddles, with protons passing directly or by way of the other molecules. It kept only paths on which the named etchant breaks the named bond, though a water may bind the centre too, and which leave the cluster's other bonds whole. So an attack by another of the molecules, on another bond or on a capping group may be faster. Most of that search ran on a quicker network that we taught to copy the potential, which then refined the lowest. All structures are closed shells, so no path by way of radicals, or of the solid's own electrons and holes, was searched.", "structures_and_vibrations": "B3LYP-D4 in PySCF, in a C-PCM continuum of water with SMD's radii (but at least 2 Å for metals), then converged the lowest candidates, followed each saddle downhill to both its ends by relaxations in short steps, and gave the vibrations, by differences of its forces. Its basis is def2-SVP on H to F, and def2-TZVP on heavier atoms without the main groups' f functions, with diffuse functions on N, chalcogens and halogens. Every structure, vibration and energy here is from DFT or beyond. ", "energies": "Final energies are single points by PySCF, in the def2-TZVPD basis with density fitting, in SMD's continuum of water at 25 °C, with SMD18's radii for Br and I and at least 2 Å for each metal. Elements past Kr have def2's scalar-relativistic core potentials, and there is no other relativity, no spin–orbit coupling and no counterpoise correction. The second continuum is C-PCM, with 1.2 times the van der Waals radii (1.32 Å for H, and at least 2.4 Å for metals) and no surface tensions. The values in a vacuum are on the same structures. There most ions with two or more negative charges don't bind their last electrons, which only the basis holds in. CCSD(T) is a composite estimate of its basis limit in a vacuum, with ωB97M-V's solvation energy added: Hartree–Fock in quadruple zeta, MP2's correlation extrapolated from triple and quadruple zeta (both by PySCF), and Psi4's DLPNO-CCSD(T) less its local MP2 in triple zeta, with its normal cut-offs, but for a tight one on pairs and looser ones on triples. The bases are jun-cc-pV(n+d)Z for H, B to F and Al to Cl, cc-pwCVnZ for the d block, and aug-cc-pwCVnZ less its highest diffuse shell for the heavier p block, with core potentials from Cu on. The d block's outer cores and the heavier p block's d shells are correlated, and other cores are frozen. On 14 small reactions of ours, the local approximation was 0.014 eV (0.6% of their mean size) from canonical CCSD(T) on average, and at most 0.04 eV (3%), and bound every complex a little too weakly.", "charges_and_bond_orders": "Charges, Wiberg's bond orders (both in intrinsic atomic orbitals) and frontier levels are ωB97M-V's in SMD. Atoms are numbered by their lines in that point's own structure, and angles are in degrees.", "free_energies": "A free energy adds to each method's energy the zero-point and thermal terms of a rigid rotor and harmonic oscillator, with Grimme's free-rotor entropy for soft modes, at 1 mol/L. Each state is the lowest arrangement that was found for it, with no symmetry number or entropy of conformers, so values are for one bond. Changes of conformer and of hydrogen bonds, the moves of protons away from an intermediate's centre or within the reactants' and products' complexes, and a metal's uptake of water are all taken to be fast.", "barriers_and_rates": "The barrier is the largest rise in free energy along the path, from the separate reactants, their complex, or any intermediate that is reached before that rise's top. B3LYP-D4, with estimated thermal terms, judges which minima off the path are so reached. But where such a minimum seemed deep enough to raise the barrier, and its way in lay within about 30 kJ/mol of that top, ωB97M-V at 25 °C settles it for all methods. Every method's barrier is along the path that is lowest by ωB97M-V, which needn't be its own lowest. Rates are Eyring's, with no tunnelling or recrossing. The continuum is that of pure water at 25 °C at every temperature, which is a rough stand-in for a hot or concentrated bath, and its own entropy is counted in the energy. Bringing molecules together costs a gas's entropy here, so a barrier from the separate reactants probably grows too fast with temperature, by roughly 15 kJ/mol in 100 K, and these rates give no reliable activation energy."}, "known_errors": "These calculations missed their check against measurements, in every method. On 31 measured rates of molecules in water, ωB97M-V's barriers are 13 kJ/mol (17%) off on average, which is over a hundredfold in rate. It orders 49 of 53 clearly different pairs of molecules' rates rightly, but its differences are about as far off as the measured ones are large. Against 19 etch rates of Si, Ge and their compounds, each taken as one site's barrier, it's 27 kJ/mol (30%) off, and orders only 16 of 21 clear pairs rightly, so it doesn't predict selectivities. Its 22 activation energies are 30 kJ/mol (51%) too low on average. No molecule tested an oxidation, fluoride's attack on Si, or any bond of Si or Ge but Si–O, and nothing tested HfO₂, ZrO₂, a low-k film or any III–V compound but AlN. For Si–N bonds, ωB97M-V's barriers are 38 kJ/mol (40%) too low on average against six etch rates of silicon nitride, and they wrongly make it faster than silica in dilute HF. In our own tests, three new searches in place of the one, with an earlier and less thorough way of following them up, moved 102 barriers by 4 kJ/mol (6%) on average, 13 of them by over 10, and by at most 26. Converging and vibrating the structures again in a triple-zeta basis on every atom moved 21 smaller cases' barriers by 1.2 kJ/mol (1.4%) on average, and by at most 4. The forces leave out the grid's response. Adding it, on a finer grid, moved 34 structures' free energies by 0.3 kJ/mol on average (0.4% of a typical barrier), and by at most 3.", "separate_reactants": {"about": "The zero of every level is the cluster alone at 1 mol/L, and the etchant together with its waters at 1 mol/L, each in the continuum.", "cluster": {"centre": "Si2", "centre's_charge": 1.73, "centre's_neighbours": [{"atoms": "Si2–N5", "group": "N(Si)(Si), which leaves", "length_ang": 1.753, "bond_order": 0.69, "charge": -1.33, "hydrogen_bonds_accepted": 0}, {"atoms": "Si2–N1", "group": "NH₂", "length_ang": 1.714, "bond_order": 0.82, "charge": -1.05, "hydrogen_bonds_accepted": 0, "angle_from_the_leaving_atom": 118}, {"atoms": "Si2–N3", "group": "NH₂", "length_ang": 1.719, "bond_order": 0.8, "charge": -1.04, "hydrogen_bonds_accepted": 0, "angle_from_the_leaving_atom": 104}, {"atoms": "Si2–N4", "group": "NH₂", "length_ang": 1.718, "bond_order": 0.8, "charge": -1.04, "hydrogen_bonds_accepted": 0, "angle_from_the_leaving_atom": 104}], "highest_filled_eV": -9.353, "lowest_empty_eV": 0.843}, "etchant_with_its_waters": {"molecules": "H₃PO₄ + 3 H₂O", "highest_filled_eV": -11.023, "imaginary_modes_counted_as_real_per_cm": ["14i"]}}, "mechanism": "associative: the centre takes a new group, and the bond breaks afterwards", "lowest_path_found": [{"point": "the reactants' complex", "molecules": "Si₃H₁₃N₄⁺ + H₂PO₄⁻ + 3 H₂O", "free_energy_at_25_C_kJ_per_mol": {"ωB97M-V": 2.3, "PBE0-D3(BJ)": -13.9, "r²SCAN-D4": -10.1, "LC-ωPBE-D3(BJ)": -6.3, "ωB97M-V in C-PCM": 11.6}, "energy_without_thermal_terms_by_ωB97M-V_kJ_per_mol": -72.1, "centre": "Si2", "centre's_charge": 1.77, "centre's_neighbours": [{"atoms": "Si2–N5", "group": "N(Si)(Si), which leaves", "length_ang": 1.711, "bond_order": 0.8, "charge": -1.33, "hydrogen_bonds_accepted": 0}, {"atoms": "Si2–N1", "group": "NH₂", "length_ang": 1.712, "bond_order": 0.83, "charge": -1.0, "hydrogen_bonds_accepted": 1, "angle_from_the_leaving_atom": 117}, {"atoms": "Si2–N3", "group": "NH₂", "length_ang": 1.704, "bond_order": 0.84, "charge": -1.02, "hydrogen_bonds_accepted": 1, "angle_from_the_leaving_atom": 114}, {"atoms": "Si2–N4", "group": "NH₃", "length_ang": 1.826, "bond_order": 0.58, "charge": -0.8, "hydrogen_bonds_accepted": 0, "angle_from_the_leaving_atom": 106}]}, {"point": "saddle 1", "what": "Between the two ends of its descents, Si2–O10 forms.", "unstable_mode_per_cm": "40i", "that_mode_mostly_changes": ["Si2–O10"], "free_energy_at_25_C_kJ_per_mol": {"ωB97M-V": 8.5, "PBE0-D3(BJ)": 6.0, "r²SCAN-D4": 5.2, "LC-ωPBE-D3(BJ)": 4.5, "ωB97M-V in C-PCM": 20.5}, "energy_without_thermal_terms_by_ωB97M-V_kJ_per_mol": -64.5, "centre": "Si2", "centre's_charge": 1.74, "centre's_neighbours": [{"atoms": "Si2–N5", "group": "N(Si)(Si), which leaves", "length_ang": 1.72, "bond_order": 0.75, "charge": -1.33, "hydrogen_bonds_accepted": 0}, {"atoms": "Si2–N1", "group": "NH₂", "length_ang": 1.698, "bond_order": 0.85, "charge": -1.02, "hydrogen_bonds_accepted": 0, "angle_from_the_leaving_atom": 112}, {"atoms": "Si2–N3", "group": "NH₃", "length_ang": 1.883, "bond_order": 0.52, "charge": -0.77, "hydrogen_bonds_accepted": 0, "angle_from_the_leaving_atom": 103}, {"atoms": "Si2–N4", "group": "NH₂", "length_ang": 1.693, "bond_order": 0.87, "charge": -1.03, "hydrogen_bonds_accepted": 0, "angle_from_the_leaving_atom": 111}, {"atoms": "Si2–O10", "group": "O(P)", "length_ang": 2.715, "bond_order": 0.1, "charge": -1.04, "hydrogen_bonds_accepted": 1, "angle_from_the_leaving_atom": 85}]}, {"point": "intermediate 1", "what": "an adduct", "molecules": "Si₃H₁₅PN₄O₄ + 3 H₂O", "free_energy_at_25_C_kJ_per_mol": {"ωB97M-V": -20.5, "PBE0-D3(BJ)": -26.0, "r²SCAN-D4": -27.3, "LC-ωPBE-D3(BJ)": -29.3, "ωB97M-V in C-PCM": -18.5}, "energy_without_thermal_terms_by_ωB97M-V_kJ_per_mol": -95.8, "centre": "Si2", "centre's_charge": 1.71, "centre's_neighbours": [{"atoms": "Si2–N5", "group": "N(Si)(Si), which leaves", "length_ang": 1.764, "bond_order": 0.67, "charge": -1.34, "hydrogen_bonds_accepted": 0}, {"atoms": "Si2–N1", "group": "NH₂", "length_ang": 1.752, "bond_order": 0.76, "charge": -0.99, "hydrogen_bonds_accepted": 1, "angle_from_the_leaving_atom": 117}, {"atoms": "Si2–N3", "group": "NH₃", "length_ang": 2.049, "bond_order": 0.38, "charge": -0.76, "hydrogen_bonds_accepted": 0, "angle_from_the_leaving_atom": 90}, {"atoms": "Si2–N4", "group": "NH₂", "length_ang": 1.715, "bond_order": 0.83, "charge": -1.02, "hydrogen_bonds_accepted": 0, "angle_from_the_leaving_atom": 115}, {"atoms": "Si2–O12", "group": "O(P)", "length_ang": 1.801, "bond_order": 0.49, "charge": -0.98, "hydrogen_bonds_accepted": 0, "angle_from_the_leaving_atom": 96}]}, {"point": "saddle 2", "what": "Between the two ends of its descents, H20 moves from O14 to N4 and H34 moves from O10 to O14.", "unstable_mode_per_cm": "615i", "that_mode_mostly_changes": ["O14–H34", "O10–H34", "N4–H20", "O14–H20"], "free_energy_at_25_C_kJ_per_mol": {"ωB97M-V": -1.5, "PBE0-D3(BJ)": -18.8, "r²SCAN-D4": -23.4, "LC-ωPBE-D3(BJ)": -14.0, "ωB97M-V in C-PCM": -0.9}, "energy_without_thermal_terms_by_ωB97M-V_kJ_per_mol": -74.4, "centre": "Si2", "centre's_charge": 1.72, "centre's_neighbours": [{"atoms": "Si2–N5", "group": "N(Si)(Si), which leaves", "length_ang": 1.761, "bond_order": 0.68, "charge": -1.33, "hydrogen_bonds_accepted": 0}, {"atoms": "Si2–N1", "group": "NH₂", "length_ang": 1.732, "bond_order": 0.81, "charge": -0.99, "hydrogen_bonds_accepted": 1, "angle_from_the_leaving_atom": 122}, {"atoms": "Si2–N3", "group": "NH₃", "length_ang": 2.069, "bond_order": 0.38, "charge": -0.76, "hydrogen_bonds_accepted": 0, "angle_from_the_leaving_atom": 89}, {"atoms": "Si2–N4", "group": "NH₂", "length_ang": 1.837, "bond_order": 0.61, "charge": -0.93, "hydrogen_bonds_accepted": 1, "angle_from_the_leaving_atom": 96}, {"atoms": "Si2–O11", "group": "O(P)", "length_ang": 1.695, "bond_order": 0.62, "charge": -0.96, "hydrogen_bonds_accepted": 0, "angle_from_the_leaving_atom": 111}], "other_changing_bonds": [{"atoms": "N4–H20", "length_ang": 1.46, "bond_order": 0.31}, {"atoms": "O10–H34", "length_ang": 1.127, "bond_order": 0.51}, {"atoms": "O14–H20", "length_ang": 1.105, "bond_order": 0.55}, {"atoms": "O14–H34", "length_ang": 1.314, "bond_order": 0.33}]}, {"point": "intermediate 2", "what": "an adduct", "molecules": "Si₃H₁₅PN₄O₄ + 3 H₂O", "free_energy_at_25_C_kJ_per_mol": {"ωB97M-V": -63.8, "PBE0-D3(BJ)": -73.5, "r²SCAN-D4": -72.6, "LC-ωPBE-D3(BJ)": -74.6, "ωB97M-V in C-PCM": -53.6}, "energy_without_thermal_terms_by_ωB97M-V_kJ_per_mol": -155.4, "centre": "Si2", "centre's_charge": 1.73, "centre's_neighbours": [{"atoms": "Si2–N5", "group": "N(Si)(Si), which leaves", "length_ang": 1.748, "bond_order": 0.7, "charge": -1.33, "hydrogen_bonds_accepted": 0}, {"atoms": "Si2–N1", "group": "NH₂", "length_ang": 1.722, "bond_order": 0.83, "charge": -1.0, "hydrogen_bonds_accepted": 1, "angle_from_the_leaving_atom": 121}, {"atoms": "Si2–N3", "group": "NH₃", "length_ang": 1.973, "bond_order": 0.44, "charge": -0.76, "hydrogen_bonds_accepted": 0, "angle_from_the_leaving_atom": 93}, {"atoms": "Si2–N4", "group": "NH₃", "length_ang": 1.962, "bond_order": 0.46, "charge": -0.76, "hydrogen_bonds_accepted": 0, "angle_from_the_leaving_atom": 94}, {"atoms": "Si2–O11", "group": "O(P)", "length_ang": 1.664, "bond_order": 0.67, "charge": -0.97, "hydrogen_bonds_accepted": 0, "angle_from_the_leaving_atom": 111}]}, {"point": "saddle 3", "what": "Between the two ends of its descents, H28 moves from O12 to O15 and H29 moves from O15 to N3.", "unstable_mode_per_cm": "980i", "that_mode_mostly_changes": ["N3–H29", "O15–H29"], "free_energy_at_25_C_kJ_per_mol": {"ωB97M-V": -19.9, "PBE0-D3(BJ)": -40.6, "r²SCAN-D4": -44.2, "LC-ωPBE-D3(BJ)": -37.3, "ωB97M-V in C-PCM": 0.7}, "energy_without_thermal_terms_by_ωB97M-V_kJ_per_mol": -105.0, "centre": "Si2", "centre's_charge": 1.75, "centre's_neighbours": [{"atoms": "Si2–N5", "group": "N(Si)(Si), which leaves", "length_ang": 1.734, "bond_order": 0.74, "charge": -1.33, "hydrogen_bonds_accepted": 0}, {"atoms": "Si2–N1", "group": "NH₃", "length_ang": 1.978, "bond_order": 0.44, "charge": -0.76, "hydrogen_bonds_accepted": 0, "angle_from_the_leaving_atom": 94}, {"atoms": "Si2–N3", "group": "NH₂", "length_ang": 1.795, "bond_order": 0.68, "charge": -0.88, "hydrogen_bonds_accepted": 1, "angle_from_the_leaving_atom": 121}, {"atoms": "Si2–N4", "group": "NH₃", "length_ang": 1.95, "bond_order": 0.47, "charge": -0.77, "hydrogen_bonds_accepted": 0, "angle_from_the_leaving_atom": 95}, {"atoms": "Si2–O10", "group": "O(P)", "length_ang": 1.643, "bond_order": 0.73, "charge": -0.98, "hydrogen_bonds_accepted": 0, "angle_from_the_leaving_atom": 115}], "other_changing_bonds": [{"atoms": "N3–H29", "length_ang": 1.308, "bond_order": 0.42}, {"atoms": "O12–H28", "length_ang": 1.525, "bond_order": 0.2}, {"atoms": "O15–H28", "length_ang": 1.035, "bond_order": 0.64}, {"atoms": "O15–H29", "length_ang": 1.215, "bond_order": 0.43}]}, {"point": "intermediate 3", "what": "an adduct", "molecules": "Si₃H₁₅PN₄O₄ + 3 H₂O", "free_energy_at_25_C_kJ_per_mol": {"ωB97M-V": -22.6, "PBE0-D3(BJ)": -37.4, "r²SCAN-D4": -38.2, "LC-ωPBE-D3(BJ)": -37.2, "ωB97M-V in C-PCM": 0.1}, "energy_without_thermal_terms_by_ωB97M-V_kJ_per_mol": -120.4, "centre": "Si2", "centre's_charge": 1.76, "centre's_neighbours": [{"atoms": "Si2–N5", "group": "N(Si)(Si), which leaves", "length_ang": 1.726, "bond_order": 0.76, "charge": -1.33, "hydrogen_bonds_accepted": 0}, {"atoms": "Si2–N1", "group": "NH₃", "length_ang": 1.96, "bond_order": 0.46, "charge": -0.76, "hydrogen_bonds_accepted": 0, "angle_from_the_leaving_atom": 95}, {"atoms": "Si2–N3", "group": "NH₃", "length_ang": 1.86, "bond_order": 0.58, "charge": -0.78, "hydrogen_bonds_accepted": 0, "angle_from_the_leaving_atom": 118}, {"atoms": "Si2–N4", "group": "NH₃", "length_ang": 1.934, "bond_order": 0.48, "charge": -0.77, "hydrogen_bonds_accepted": 0, "angle_from_the_leaving_atom": 96}, {"atoms": "Si2–O10", "group": "O(P)", "length_ang": 1.634, "bond_order": 0.76, "charge": -0.98, "hydrogen_bonds_accepted": 0, "angle_from_the_leaving_atom": 117}]}, {"point": "saddle 4", "what": "Between the two ends of its descents, Si2–O14 forms and H34 moves from O14 to O12.", "unstable_mode_per_cm": "72i", "that_mode_mostly_changes": ["Si2–O14"], "free_energy_at_25_C_kJ_per_mol": {"ωB97M-V": -6.1, "PBE0-D3(BJ)": -15.5, "r²SCAN-D4": -18.5, "LC-ωPBE-D3(BJ)": -20.1, "ωB97M-V in C-PCM": 20.2}, "energy_without_thermal_terms_by_ωB97M-V_kJ_per_mol": -99.4, "centre": "Si2", "centre's_charge": 1.75, "centre's_neighbours": [{"atoms": "Si2–N5", "group": "N(Si)(Si), which leaves", "length_ang": 1.719, "bond_order": 0.77, "charge": -1.33, "hydrogen_bonds_accepted": 0}, {"atoms": "Si2–N1", "group": "NH₃", "length_ang": 1.924, "bond_order": 0.5, "charge": -0.77, "hydrogen_bonds_accepted": 0, "angle_from_the_leaving_atom": 102}, {"atoms": "Si2–N3", "group": "NH₃", "length_ang": 1.916, "bond_order": 0.51, "charge": -0.77, "hydrogen_bonds_accepted": 0, "angle_from_the_leaving_atom": 102}, {"atoms": "Si2–N4", "group": "NH₃", "length_ang": 1.915, "bond_order": 0.53, "charge": -0.76, "hydrogen_bonds_accepted": 0, "angle_from_the_leaving_atom": 107}, {"atoms": "Si2–O10", "group": "O(P)", "length_ang": 1.645, "bond_order": 0.72, "charge": -0.98, "hydrogen_bonds_accepted": 0, "angle_from_the_leaving_atom": 106}, {"atoms": "Si2–O14", "group": "OH₂", "length_ang": 3.018, "bond_order": 0.04, "charge": -0.83, "hydrogen_bonds_accepted": 1, "angle_from_the_leaving_atom": 172}]}, {"point": "intermediate 4", "what": "an adduct", "molecules": "Si₃H₁₇PN₄O₅ + 2 H₂O", "free_energy_at_25_C_kJ_per_mol": {"ωB97M-V": -99.9, "PBE0-D3(BJ)": -101.1, "r²SCAN-D4": -105.0, "LC-ωPBE-D3(BJ)": -112.0, "ωB97M-V in C-PCM": -90.1}, "energy_without_thermal_terms_by_ωB97M-V_kJ_per_mol": -199.2, "centre": "Si2", "centre's_charge": 1.72, "centre's_neighbours": [{"atoms": "Si2–N5", "group": "N(Si)(Si), which leaves", "length_ang": 1.817, "bond_order": 0.62, "charge": -1.32, "hydrogen_bonds_accepted": 0}, {"atoms": "Si2–N1", "group": "NH₃", "length_ang": 1.945, "bond_order": 0.47, "charge": -0.75, "hydrogen_bonds_accepted": 0, "angle_from_the_leaving_atom": 93}, {"atoms": "Si2–N3", "group": "NH₃", "length_ang": 1.993, "bond_order": 0.46, "charge": -0.75, "hydrogen_bonds_accepted": 0, "angle_from_the_leaving_atom": 178}, {"atoms": "Si2–N4", "group": "NH₃", "length_ang": 1.958, "bond_order": 0.47, "charge": -0.75, "hydrogen_bonds_accepted": 0, "angle_from_the_leaving_atom": 93}, {"atoms": "Si2–O10", "group": "O(P)", "length_ang": 1.769, "bond_order": 0.52, "charge": -0.98, "hydrogen_bonds_accepted": 0, "angle_from_the_leaving_atom": 91}, {"atoms": "Si2–O14", "group": "OH", "length_ang": 1.731, "bond_order": 0.6, "charge": -0.91, "hydrogen_bonds_accepted": 0, "angle_from_the_leaving_atom": 92}]}, {"point": "saddle 5", "what": "Between the two ends of its descents, H34 moves from O11 to O15 and H36 moves from O15 to N5.", "unstable_mode_per_cm": "382i", "that_mode_mostly_changes": ["O15–H36", "N5–H36", "O15–H34"], "free_energy_at_25_C_kJ_per_mol": {"ωB97M-V": -26.8, "PBE0-D3(BJ)": -37.1, "r²SCAN-D4": -45.3, "LC-ωPBE-D3(BJ)": -46.4, "ωB97M-V in C-PCM": -12.8}, "energy_without_thermal_terms_by_ωB97M-V_kJ_per_mol": -118.8, "centre": "Si2", "centre's_charge": 1.72, "centre's_neighbours": [{"atoms": "Si2–N5", "group": "NH(Si)(Si), which leaves", "length_ang": 1.957, "bond_order": 0.49, "charge": -1.15, "hydrogen_bonds_accepted": 0}, {"atoms": "Si2–N1", "group": "NH₃", "length_ang": 1.945, "bond_order": 0.49, "charge": -0.76, "hydrogen_bonds_accepted": 0, "angle_from_the_leaving_atom": 96}, {"atoms": "Si2–N3", "group": "NH₃", "length_ang": 1.967, "bond_order": 0.47, "charge": -0.76, "hydrogen_bonds_accepted": 0, "angle_from_the_leaving_atom": 174}, {"atoms": "Si2–N4", "group": "NH₃", "length_ang": 1.933, "bond_order": 0.49, "charge": -0.76, "hydrogen_bonds_accepted": 0, "angle_from_the_leaving_atom": 91}, {"atoms": "Si2–O10", "group": "O(P)", "length_ang": 1.718, "bond_order": 0.57, "charge": -1.0, "hydrogen_bonds_accepted": 0, "angle_from_the_leaving_atom": 86}, {"atoms": "Si2–O14", "group": "OH", "length_ang": 1.714, "bond_order": 0.62, "charge": -0.91, "hydrogen_bonds_accepted": 0, "angle_from_the_leaving_atom": 92}], "other_changing_bonds": [{"atoms": "N5–H36", "length_ang": 1.163, "bond_order": 0.57}, {"atoms": "O11–H34", "length_ang": 1.076, "bond_order": 0.58}, {"atoms": "O15–H34", "length_ang": 1.421, "bond_order": 0.27}, {"atoms": "O15–H36", "length_ang": 1.416, "bond_order": 0.27}]}, {"point": "intermediate 5", "what": "an adduct", "molecules": "Si₃H₁₇PN₄O₅ + 2 H₂O", "free_energy_at_25_C_kJ_per_mol": {"ωB97M-V": -45.4, "PBE0-D3(BJ)": -48.5, "r²SCAN-D4": -53.0, "LC-ωPBE-D3(BJ)": -61.3, "ωB97M-V in C-PCM": -19.8}, "energy_without_thermal_terms_by_ωB97M-V_kJ_per_mol": -149.9, "centre": "Si2", "centre's_charge": 1.72, "centre's_neighbours": [{"atoms": "Si2–N5", "group": "NH(Si)(Si), which leaves", "length_ang": 2.012, "bond_order": 0.44, "charge": -1.09, "hydrogen_bonds_accepted": 0}, {"atoms": "Si2–N1", "group": "NH₃", "length_ang": 1.926, "bond_order": 0.49, "charge": -0.75, "hydrogen_bonds_accepted": 0, "angle_from_the_leaving_atom": 94}, {"atoms": "Si2–N3", "group": "NH₃", "length_ang": 1.944, "bond_order": 0.48, "charge": -0.76, "hydrogen_bonds_accepted": 0, "angle_from_the_leaving_atom": 175}, {"atoms": "Si2–N4", "group": "NH₃", "length_ang": 1.955, "bond_order": 0.48, "charge": -0.76, "hydrogen_bonds_accepted": 0, "angle_from_the_leaving_atom": 92}, {"atoms": "Si2–O10", "group": "O(P)", "length_ang": 1.703, "bond_order": 0.6, "charge": -1.01, "hydrogen_bonds_accepted": 0, "angle_from_the_leaving_atom": 84}, {"atoms": "Si2–O14", "group": "OH", "length_ang": 1.711, "bond_order": 0.63, "charge": -0.91, "hydrogen_bonds_accepted": 0, "angle_from_the_leaving_atom": 90}]}, {"point": "saddle 6", "what": "Between the two ends of its descents, Si2–N5 breaks.", "unstable_mode_per_cm": "120i", "that_mode_mostly_changes": ["Si2–N5"], "free_energy_at_25_C_kJ_per_mol": {"ωB97M-V": -35.6, "PBE0-D3(BJ)": -38.5, "r²SCAN-D4": -46.3, "LC-ωPBE-D3(BJ)": -45.8, "ωB97M-V in C-PCM": -12.9}, "energy_without_thermal_terms_by_ωB97M-V_kJ_per_mol": -133.1, "centre": "Si2", "centre's_charge": 1.78, "centre's_neighbours": [{"atoms": "Si2–N5", "group": "NH(Si)(Si), which leaves", "length_ang": 2.592, "bond_order": 0.16, "charge": -1.15, "hydrogen_bonds_accepted": 0}, {"atoms": "Si2–N1", "group": "NH₃", "length_ang": 1.899, "bond_order": 0.52, "charge": -0.76, "hydrogen_bonds_accepted": 0, "angle_from_the_leaving_atom": 91}, {"atoms": "Si2–N3", "group": "NH₃", "length_ang": 1.882, "bond_order": 0.53, "charge": -0.78, "hydrogen_bonds_accepted": 0, "angle_from_the_leaving_atom": 174}, {"atoms": "Si2–N4", "group": "NH₃", "length_ang": 1.934, "bond_order": 0.5, "charge": -0.76, "hydrogen_bonds_accepted": 0, "angle_from_the_leaving_atom": 87}, {"atoms": "Si2–O10", "group": "O(P)", "length_ang": 1.667, "bond_order": 0.66, "charge": -1.0, "hydrogen_bonds_accepted": 0, "angle_from_the_leaving_atom": 76}, {"atoms": "Si2–O14", "group": "OH", "length_ang": 1.673, "bond_order": 0.72, "charge": -0.89, "hydrogen_bonds_accepted": 0, "angle_from_the_leaving_atom": 84}]}, {"point": "the products' complex", "molecules": "SiH₁₀PN₃O₅ + Si₂H₇N + 2 H₂O", "free_energy_at_25_C_kJ_per_mol": {"ωB97M-V": -100.7, "PBE0-D3(BJ)": -101.2, "r²SCAN-D4": -110.7, "LC-ωPBE-D3(BJ)": -105.1, "ωB97M-V in C-PCM": -89.9}, "energy_without_thermal_terms_by_ωB97M-V_kJ_per_mol": -183.0, "centre": "Si2", "centre's_charge": 1.79, "centre's_neighbours": [{"atoms": "Si2–N5", "group": "NH(Si)(Si), which leaves", "length_ang": 4.658, "bond_order": 0, "charge": -1.2, "hydrogen_bonds_accepted": 0}, {"atoms": "Si2–N1", "group": "NH₃", "length_ang": 1.966, "bond_order": 0.45, "charge": -0.76, "hydrogen_bonds_accepted": 0}, {"atoms": "Si2–N3", "group": "NH₃", "length_ang": 1.957, "bond_order": 0.44, "charge": -0.75, "hydrogen_bonds_accepted": 0}, {"atoms": "Si2–N4", "group": "NH₂", "length_ang": 1.701, "bond_order": 0.87, "charge": -1.04, "hydrogen_bonds_accepted": 0}, {"atoms": "Si2–O10", "group": "O(P)", "length_ang": 1.676, "bond_order": 0.63, "charge": -0.99, "hydrogen_bonds_accepted": 0}, {"atoms": "Si2–O14", "group": "OH", "length_ang": 1.655, "bond_order": 0.73, "charge": -0.93, "hydrogen_bonds_accepted": 0}]}], "another_path": {"mechanism": "associative: the centre takes a new group, and the bond breaks afterwards", "points": ["the reactants' complex", {"point": "saddle 7", "what": "Between the two ends of its descents, Si2–O14 forms.", "unstable_mode_per_cm": "30i", "that_mode_mostly_changes": ["Si2–O14"], "free_energy_at_25_C_kJ_per_mol": {"ωB97M-V": 21.0, "PBE0-D3(BJ)": 11.4, "r²SCAN-D4": 13.8, "LC-ωPBE-D3(BJ)": 14.5, "ωB97M-V in C-PCM": 39.7}, "energy_without_thermal_terms_by_ωB97M-V_kJ_per_mol": -53.2, "centre": "Si2", "centre's_charge": 1.75, "centre's_neighbours": [{"atoms": "Si2–N5", "group": "N(Si)(Si), which leaves", "length_ang": 1.71, "bond_order": 0.81, "charge": -1.32, "hydrogen_bonds_accepted": 0}, {"atoms": "Si2–N1", "group": "NH₃", "length_ang": 1.837, "bond_order": 0.58, "charge": -0.79, "hydrogen_bonds_accepted": 0, "angle_from_the_leaving_atom": 109}, {"atoms": "Si2–N3", "group": "NH₂", "length_ang": 1.718, "bond_order": 0.81, "charge": -0.99, "hydrogen_bonds_accepted": 1, "angle_from_the_leaving_atom": 113}, {"atoms": "Si2–N4", "group": "NH₂", "length_ang": 1.713, "bond_order": 0.83, "charge": -1.0, "hydrogen_bonds_accepted": 1, "angle_from_the_leaving_atom": 115}, {"atoms": "Si2–O14", "group": "OH₂", "length_ang": 3.193, "bond_order": 0.03, "charge": -0.85, "hydrogen_bonds_accepted": 0, "angle_from_the_leaving_atom": 89}]}, {"point": "intermediate 6", "what": "an adduct", "molecules": "Si₃H₁₅N₄O⁺ + H₂PO₄⁻ + 2 H₂O", "free_energy_at_25_C_kJ_per_mol": {"ωB97M-V": -6.7, "PBE0-D3(BJ)": -17.1, "r²SCAN-D4": -16.9, "LC-ωPBE-D3(BJ)": -17.8, "ωB97M-V in C-PCM": 7.8}, "energy_without_thermal_terms_by_ωB97M-V_kJ_per_mol": -87.7, "centre": "Si2", "centre's_charge": 1.7, "centre's_neighbours": [{"atoms": "Si2–N5", "group": "N(Si)(Si), which leaves", "length_ang": 1.748, "bond_order": 0.7, "charge": -1.33, "hydrogen_bonds_accepted": 0}, {"atoms": "Si2–N1", "group": "NH₃", "length_ang": 1.967, "bond_order": 0.45, "charge": -0.77, "hydrogen_bonds_accepted": 0, "angle_from_the_leaving_atom": 96}, {"atoms": "Si2–N3", "group": "NH₂", "length_ang": 1.745, "bond_order": 0.78, "charge": -0.98, "hydrogen_bonds_accepted": 1, "angle_from_the_leaving_atom": 118}, {"atoms": "Si2–N4", "group": "NH₂", "length_ang": 1.743, "bond_order": 0.78, "charge": -0.98, "hydrogen_bonds_accepted": 1, "angle_from_the_leaving_atom": 117}, {"atoms": "Si2–O14", "group": "OH₂", "length_ang": 1.898, "bond_order": 0.41, "charge": -0.72, "hydrogen_bonds_accepted": 0, "angle_from_the_leaving_atom": 94}]}, {"point": "saddle 8", "what": "Between the two ends of its descents, H29 moves from O10 to N3 and H34 moves from O14 to O11.", "unstable_mode_per_cm": "647i", "that_mode_mostly_changes": ["O14–H34", "O11–H34"], "free_energy_at_25_C_kJ_per_mol": {"ωB97M-V": -8.9, "PBE0-D3(BJ)": -18.0, "r²SCAN-D4": -24.2, "LC-ωPBE-D3(BJ)": -18.9, "ωB97M-V in C-PCM": -1.4}, "energy_without_thermal_terms_by_ωB97M-V_kJ_per_mol": -75.2, "note": "By ωB97M-V, with the thermal terms, it lies under a neighbouring minimum, and so is no barrier from that side.", "centre": "Si2", "centre's_charge": 1.71, "centre's_neighbours": [{"atoms": "Si2–N5", "group": "N(Si)(Si), which leaves", "length_ang": 1.763, "bond_order": 0.69, "charge": -1.33, "hydrogen_bonds_accepted": 0}, {"atoms": "Si2–N1", "group": "NH₃", "length_ang": 2.044, "bond_order": 0.4, "charge": -0.76, "hydrogen_bonds_accepted": 0, "angle_from_the_leaving_atom": 92}, {"atoms": "Si2–N3", "group": "NH₂", "length_ang": 1.769, "bond_order": 0.71, "charge": -0.97, "hydrogen_bonds_accepted": 1, "angle_from_the_leaving_atom": 117}, {"atoms": "Si2–N4", "group": "NH₂", "length_ang": 1.711, "bond_order": 0.84, "charge": -1.02, "hydrogen_bonds_accepted": 0, "angle_from_the_leaving_atom": 120}, {"atoms": "Si2–O14", "group": "OH", "length_ang": 1.805, "bond_order": 0.49, "charge": -0.79, "hydrogen_bonds_accepted": 1, "angle_from_the_leaving_atom": 93}], "other_changing_bonds": [{"atoms": "N3–H29", "length_ang": 1.625, "bond_order": 0.19}, {"atoms": "O10–H29", "length_ang": 1.038, "bond_order": 0.64}, {"atoms": "O11–H34", "length_ang": 1.18, "bond_order": 0.45}, {"atoms": "O14–H34", "length_ang": 1.233, "bond_order": 0.39}]}, {"point": "intermediate 7", "what": "an adduct", "molecules": "Si₃H₁₅N₄O⁺ + H₂PO₄⁻ + 2 H₂O", "free_energy_at_25_C_kJ_per_mol": {"ωB97M-V": -54.1, "PBE0-D3(BJ)": -63.1, "r²SCAN-D4": -66.1, "LC-ωPBE-D3(BJ)": -64.3, "ωB97M-V in C-PCM": -41.2}, "energy_without_thermal_terms_by_ωB97M-V_kJ_per_mol": -142.0, "centre": "Si2", "centre's_charge": 1.73, "centre's_neighbours": [{"atoms": "Si2–N5", "group": "N(Si)(Si), which leaves", "length_ang": 1.749, "bond_order": 0.7, "charge": -1.33, "hydrogen_bonds_accepted": 0}, {"atoms": "Si2–N1", "group": "NH₃", "length_ang": 2.004, "bond_order": 0.42, "charge": -0.75, "hydrogen_bonds_accepted": 0, "angle_from_the_leaving_atom": 92}, {"atoms": "Si2–N3", "group": "NH₂", "length_ang": 1.734, "bond_order": 0.81, "charge": -0.99, "hydrogen_bonds_accepted": 1, "angle_from_the_leaving_atom": 123}, {"atoms": "Si2–N4", "group": "NH₃", "length_ang": 1.969, "bond_order": 0.45, "charge": -0.77, "hydrogen_bonds_accepted": 0, "angle_from_the_leaving_atom": 93}, {"atoms": "Si2–O14", "group": "OH", "length_ang": 1.658, "bond_order": 0.73, "charge": -0.9, "hydrogen_bonds_accepted": 1, "angle_from_the_leaving_atom": 112}]}, {"point": "saddle 9", "what": "Between the two ends of its descents, H16 moves from O10 to N1.", "unstable_mode_per_cm": "893i", "that_mode_mostly_changes": ["O10–H16", "N1–H16"], "free_energy_at_25_C_kJ_per_mol": {"ωB97M-V": -38.5, "PBE0-D3(BJ)": -54.3, "r²SCAN-D4": -59.5, "LC-ωPBE-D3(BJ)": -52.9, "ωB97M-V in C-PCM": -25.4}, "energy_without_thermal_terms_by_ωB97M-V_kJ_per_mol": -117.3, "note": "By ωB97M-V, with the thermal terms, it lies under a neighbouring minimum, and so is no barrier from that side.", "centre": "Si2", "centre's_charge": 1.75, "centre's_neighbours": [{"atoms": "Si2–N5", "group": "N(Si)(Si), which leaves", "length_ang": 1.745, "bond_order": 0.71, "charge": -1.34, "hydrogen_bonds_accepted": 0}, {"atoms": "Si2–N1", "group": "NH₃", "length_ang": 1.791, "bond_order": 0.67, "charge": -0.88, "hydrogen_bonds_accepted": 0, "angle_from_the_leaving_atom": 119}, {"atoms": "Si2–N3", "group": "NH₃", "length_ang": 1.965, "bond_order": 0.46, "charge": -0.76, "hydrogen_bonds_accepted": 0, "angle_from_the_leaving_atom": 93}, {"atoms": "Si2–N4", "group": "NH₃", "length_ang": 1.982, "bond_order": 0.43, "charge": -0.76, "hydrogen_bonds_accepted": 0, "angle_from_the_leaving_atom": 92}, {"atoms": "Si2–O14", "group": "OH", "length_ang": 1.636, "bond_order": 0.8, "charge": -0.91, "hydrogen_bonds_accepted": 0, "angle_from_the_leaving_atom": 118}], "other_changing_bonds": [{"atoms": "N1–H16", "length_ang": 1.248, "bond_order": 0.47}, {"atoms": "O10–H16", "length_ang": 1.266, "bond_order": 0.38}]}, {"point": "intermediate 8", "what": "an adduct", "molecules": "Si₃H₁₆N₄O²⁺ + HPO₄²⁻ + 2 H₂O", "free_energy_at_25_C_kJ_per_mol": {"ωB97M-V": -29.0, "PBE0-D3(BJ)": -43.3, "r²SCAN-D4": -47.1, "LC-ωPBE-D3(BJ)": -43.0, "ωB97M-V in C-PCM": -10.3}, "energy_without_thermal_terms_by_ωB97M-V_kJ_per_mol": -119.5, "centre": "Si2", "centre's_charge": 1.76, "centre's_neighbours": [{"atoms": "Si2–N5", "group": "N(Si)(Si), which leaves", "length_ang": 1.735, "bond_order": 0.73, "charge": -1.34, "hydrogen_bonds_accepted": 0}, {"atoms": "Si2–N1", "group": "NH₃", "length_ang": 1.828, "bond_order": 0.61, "charge": -0.81, "hydrogen_bonds_accepted": 0, "angle_from_the_leaving_atom": 119}, {"atoms": "Si2–N3", "group": "NH₃", "length_ang": 1.955, "bond_order": 0.47, "charge": -0.77, "hydrogen_bonds_accepted": 0, "angle_from_the_leaving_atom": 93}, {"atoms": "Si2–N4", "group": "NH₃", "length_ang": 1.978, "bond_order": 0.44, "charge": -0.76, "hydrogen_bonds_accepted": 0, "angle_from_the_leaving_atom": 93}, {"atoms": "Si2–O14", "group": "OH", "length_ang": 1.632, "bond_order": 0.82, "charge": -0.91, "hydrogen_bonds_accepted": 0, "angle_from_the_leaving_atom": 119}]}, {"point": "held point 1", "what": "No lower saddle was found for this part, in which Si2–O10 forms. In its place this is the structure relaxed with Si2–O10 held apart, from which DFT falls to the bonded side when it's let go.", "force_left_on_that_bond_eV_per_ang": 0.01, "free_energy_at_25_C_kJ_per_mol": {"ωB97M-V": -2.7, "PBE0-D3(BJ)": -10.7, "r²SCAN-D4": -18.0, "LC-ωPBE-D3(BJ)": -14.8, "ωB97M-V in C-PCM": 28.1}, "energy_without_thermal_terms_by_ωB97M-V_kJ_per_mol": -94.4, "centre": "Si2", "centre's_charge": 1.75, "centre's_neighbours": [{"atoms": "Si2–N5", "group": "N(Si)(Si), which leaves", "length_ang": 1.731, "bond_order": 0.74, "charge": -1.34, "hydrogen_bonds_accepted": 0}, {"atoms": "Si2–N1", "group": "NH₃", "length_ang": 1.965, "bond_order": 0.45, "charge": -0.76, "hydrogen_bonds_accepted": 0, "angle_from_the_leaving_atom": 95}, {"atoms": "Si2–N3", "group": "NH₃", "length_ang": 1.875, "bond_order": 0.58, "charge": -0.78, "hydrogen_bonds_accepted": 0, "angle_from_the_leaving_atom": 113}, {"atoms": "Si2–N4", "group": "NH₃", "length_ang": 1.918, "bond_order": 0.5, "charge": -0.79, "hydrogen_bonds_accepted": 0, "angle_from_the_leaving_atom": 98}, {"atoms": "Si2–O10", "group": "OH(P)", "length_ang": 3.37, "bond_order": 0, "charge": -0.89, "hydrogen_bonds_accepted": 0, "angle_from_the_leaving_atom": 172}, {"atoms": "Si2–O14", "group": "OH", "length_ang": 1.64, "bond_order": 0.79, "charge": -0.9, "hydrogen_bonds_accepted": 0, "angle_from_the_leaving_atom": 113}]}, {"point": "intermediate 9", "what": "an adduct", "molecules": "Si₃H₁₇PN₄O₅ + 2 H₂O", "free_energy_at_25_C_kJ_per_mol": {"ωB97M-V": -18.7, "PBE0-D3(BJ)": -25.4, "r²SCAN-D4": -30.7, "LC-ωPBE-D3(BJ)": -33.0, "ωB97M-V in C-PCM": 0.3}, "energy_without_thermal_terms_by_ωB97M-V_kJ_per_mol": -119.8, "centre": "Si2", "centre's_charge": 1.7, "centre's_neighbours": [{"atoms": "Si2–N5", "group": "N(Si)(Si), which leaves", "length_ang": 1.799, "bond_order": 0.66, "charge": -1.32, "hydrogen_bonds_accepted": 0}, {"atoms": "Si2–N1", "group": "NH₃", "length_ang": 1.935, "bond_order": 0.49, "charge": -0.76, "hydrogen_bonds_accepted": 0, "angle_from_the_leaving_atom": 96}, {"atoms": "Si2–N3", "group": "NH₃", "length_ang": 1.954, "bond_order": 0.49, "charge": -0.76, "hydrogen_bonds_accepted": 0, "angle_from_the_leaving_atom": 95}, {"atoms": "Si2–N4", "group": "NH₃", "length_ang": 1.936, "bond_order": 0.49, "charge": -0.76, "hydrogen_bonds_accepted": 0, "angle_from_the_leaving_atom": 95}, {"atoms": "Si2–O10", "group": "OH(P)", "length_ang": 1.935, "bond_order": 0.39, "charge": -0.81, "hydrogen_bonds_accepted": 0, "angle_from_the_leaving_atom": 179}, {"atoms": "Si2–O14", "group": "OH", "length_ang": 1.711, "bond_order": 0.63, "charge": -0.9, "hydrogen_bonds_accepted": 0, "angle_from_the_leaving_atom": 92}]}, {"point": "saddle 10", "what": "Between the two ends of its descents, H34 moves from O10 to O15 and H36 moves from O15 to O12.", "unstable_mode_per_cm": "681i", "that_mode_mostly_changes": ["O10–H34", "O15–H34"], "free_energy_at_25_C_kJ_per_mol": {"ωB97M-V": -7.4, "PBE0-D3(BJ)": -19.7, "r²SCAN-D4": -27.3, "LC-ωPBE-D3(BJ)": -25.9, "ωB97M-V in C-PCM": 15.1}, "energy_without_thermal_terms_by_ωB97M-V_kJ_per_mol": -103.2, "centre": "Si2", "centre's_charge": 1.7, "centre's_neighbours": [{"atoms": "Si2–N5", "group": "N(Si)(Si), which leaves", "length_ang": 1.82, "bond_order": 0.63, "charge": -1.32, "hydrogen_bonds_accepted": 0}, {"atoms": "Si2–N1", "group": "NH₃", "length_ang": 1.945, "bond_order": 0.48, "charge": -0.76, "hydrogen_bonds_accepted": 0, "angle_from_the_leaving_atom": 94}, {"atoms": "Si2–N3", "group": "NH₃", "length_ang": 1.969, "bond_order": 0.48, "charge": -0.76, "hydrogen_bonds_accepted": 0, "angle_from_the_leaving_atom": 93}, {"atoms": "Si2–N4", "group": "NH₃", "length_ang": 1.946, "bond_order": 0.48, "charge": -0.76, "hydrogen_bonds_accepted": 0, "angle_from_the_leaving_atom": 93}, {"atoms": "Si2–O10", "group": "O(P)", "length_ang": 1.839, "bond_order": 0.48, "charge": -0.91, "hydrogen_bonds_accepted": 1, "angle_from_the_leaving_atom": 179}, {"atoms": "Si2–O14", "group": "OH", "length_ang": 1.721, "bond_order": 0.61, "charge": -0.91, "hydrogen_bonds_accepted": 0, "angle_from_the_leaving_atom": 90}], "other_changing_bonds": [{"atoms": "O10–H34", "length_ang": 1.277, "bond_order": 0.35}, {"atoms": "O12–H36", "length_ang": 1.575, "bond_order": 0.17}, {"atoms": "O15–H34", "length_ang": 1.156, "bond_order": 0.47}, {"atoms": "O15–H36", "length_ang": 1.029, "bond_order": 0.65}]}, "intermediate 4", "saddle 5", "intermediate 5", "saddle 6", "the products' complex"]}, "net_reaction": {"about": "That bond's reaction with the neutral reagent, between separate molecules in the continuum with no explicit water, each at 1 mol/L but for water, which is pure. The form of N[Si](N)(N)OP(=O)(O)O that is used has NH₃(Si) and O(P) in place of the named form's NH₂(Si) and OH(P), since none was found that is clearly lower by ωB97M-V. Against eight measured equilibria, ωB97M-V's net reactions are 28 kJ/mol (109%) too favourable for the four in which HF replaces a borate's OH, and 6 (47%) off on average for the rest.", "smiles": "N[Si](N)(N)N([SiH3])[SiH3] + O=P(O)(O)O >> N[Si](N)(N)OP(=O)(O)O + [SiH3]N[SiH3]", "free_energy_at_25_C_kJ_per_mol": {"ωB97M-V": -74.5, "PBE0-D3(BJ)": -75.7, "r²SCAN-D4": -80.7, "LC-ωPBE-D3(BJ)": -76.0, "CCSD(T)": -74.6, "ωB97M-V in C-PCM": -64.7}, "energy_without_thermal_terms_by_ωB97M-V_kJ_per_mol": -77.4}, "other_saddles_or_held_points": {"about": "These are the structures' own B3LYP-D4 energies, with no thermal terms, above the reactants' complex. None is on the paths above.", "list": [{"between": ["intermediate 4", "an adduct"], "is_a_saddle": true, "energy_kJ_per_mol": 6.4, "changing_bonds_ang": ["N–H 1.24", "N–H 1.08", "O–H 1.27", "O–H 1.64"]}, {"between": ["intermediate 7", "an adduct"], "is_a_saddle": true, "energy_kJ_per_mol": 17.6, "changing_bonds_ang": ["N–H 1.41", "O–H 1.13"]}, {"between": ["intermediate 7", "intermediate 4"], "is_a_saddle": true, "energy_kJ_per_mol": 22.5, "changing_bonds_ang": ["Si–O 2.79", "N–H 1.56", "O–H 1.05"]}, {"between": ["intermediate 6", "an adduct"], "is_a_saddle": true, "energy_kJ_per_mol": 24.2, "changing_bonds_ang": ["O–H 1.20", "O–H 1.22"]}, {"between": ["the reactants' complex", "intermediate 2"], "is_a_saddle": true, "energy_kJ_per_mol": 36.5, "changing_bonds_ang": ["Si–O 2.55"]}]}, "starts_in_the_search": 10047, "series": ["Si–N(SiH₃)₂, with NH₂ or OH on the centre, in which what changes is the number of OH groups on the centre", "Si–N(SiH₃)₂, with NH₂ or F on the centre, in which what changes is the number of F groups on the centre", "Si(NH₂)₃ bound to N, in which what changes is the group that leaves", "Si(NH₂)₃ bound to SiH₃ through a bridge, in which what changes is the bridge", "Si(NH₂)₃–N(SiH₃)₂ with each etchant"], "structures_ang": {"the separate cluster": ["N 1.807 -1.118 0.863", "Si 0.476 -0.040 0.820", "N 1.180 1.517 1.002", "N -0.638 -0.689 1.956", "N -0.447 0.081 -0.665", "Si -1.771 -1.019 -0.920", "Si 0.114 1.170 -1.901", "H 1.645 -2.122 0.871", "H 2.655 -0.896 0.346", "H 0.599 2.352 0.958", "H 1.931 1.647 1.678", "H -1.552 -0.261 2.090", "H -0.289 -1.055 2.839", "H -2.937 -0.713 -0.053", "H -2.219 -0.906 -2.331", "H -1.373 -2.428 -0.673", "H -0.627 0.890 -3.157", "H -0.118 2.595 -1.552", "H 1.563 0.993 -2.170"], "the reactants' complex": ["N -0.421 -0.705 -2.215", "Si 0.118 -1.147 -0.652", "N 1.781 -0.798 -0.524", "N -0.806 0.036 0.387", "N -0.310 -2.703 -0.084", "Si 0.078 -3.235 1.543", "Si -1.148 -3.825 -1.143", "O 0.528 1.923 -2.716", "P 0.155 3.077 -1.660", "O -0.152 4.326 -2.417", "O 1.497 3.341 -0.837", "O -0.907 2.522 -0.727", "O -1.249 3.453 1.789", "O 0.108 1.332 2.785", "O 2.205 1.602 1.012", "H -1.423 -0.597 -2.382", "H 0.006 -1.172 -3.018", "H 2.413 -1.493 -0.128", "H 2.228 -0.335 -1.316", "H -1.783 -0.255 0.521", "H -0.417 0.192 1.338", "H -1.152 -3.640 2.265", "H 1.018 -4.381 1.517", "H 0.710 -2.085 2.232", "H -1.306 -5.084 -0.376", "H -0.364 -4.085 -2.374", "H -2.482 -3.305 -1.526", "H 0.179 1.013 -2.507", "H -0.839 1.001 -0.055", "H 1.727 2.657 -0.130", "H -2.203 3.502 1.951", "H -1.160 3.174 0.839", "H 0.162 1.276 3.751", "H -0.442 2.131 2.574", "H 1.534 1.554 1.732", "H 2.117 0.735 0.551"], "saddle 1": ["N -0.474 1.451 -1.810", "Si -1.199 -0.063 -1.554", "N -2.717 0.207 -2.635", "N -0.741 -1.575 -2.163", "N -1.865 -0.207 0.025", "Si -2.160 1.254 0.936", "Si -2.327 -1.793 0.596", "O 3.496 -1.305 0.028", "P 1.910 -1.523 0.099", "O 1.200 -0.247 -0.297", "O 1.599 -1.843 1.638", "O 1.605 -2.752 -0.698", "O 1.190 0.273 3.208", "O 4.416 0.904 1.225", "O 1.894 1.885 1.121", "H 0.479 1.608 -1.498", "H -0.708 2.018 -2.621", "H -3.392 -0.561 -2.533", "H -3.220 1.069 -2.392", "H -0.913 -1.811 -3.138", "H 0.080 -2.061 -1.792", "H -0.912 1.923 1.363", "H -2.939 0.894 2.145", "H -2.956 2.219 0.136", "H -3.334 -2.412 -0.303", "H -1.172 -2.710 0.703", "H -2.931 -1.637 1.941", "H 3.844 -0.477 0.472", "H -2.500 0.272 -3.638", "H 1.436 -1.044 2.221", "H 1.364 1.003 2.566", "H 0.254 0.360 3.445", "H 3.593 1.450 1.193", "H 5.060 1.373 0.673", "H 1.467 2.704 0.830", "H 1.577 1.158 0.511"], "intermediate 1": ["N 0.122 0.524 2.053", "Si -0.919 0.173 0.689", "N -2.448 -0.092 2.027", "N -1.959 1.243 -0.156", "N -1.059 -1.520 0.212", "Si -1.798 -1.829 -1.329", "Si -0.639 -2.878 1.197", "O 2.265 -1.188 -0.435", "P 1.749 0.154 -1.070", "O 1.690 0.011 -2.556", "O 2.823 1.222 -0.599", "O 0.411 0.584 -0.454", "O 2.358 -1.109 2.165", "O 1.206 2.386 -3.806", "O 2.308 3.585 -1.615", "H 0.792 1.273 1.880", "H -0.297 0.673 2.969", "H -2.208 -0.732 2.790", "H -3.273 -0.490 1.569", "H 0.248 2.493 -3.907", "H 1.638 4.070 -1.107", "H -1.546 -3.256 -1.668", "H -1.236 -0.986 -2.408", "H -3.272 -1.627 -1.306", "H -0.518 -2.447 2.612", "H -1.694 -3.923 1.118", "H 0.640 -3.519 0.798", "H 2.348 -1.211 0.576", "H -2.747 0.782 2.471", "H -1.632 1.780 -0.952", "H -2.906 1.481 0.118", "H 1.503 -0.599 2.270", "H 2.240 -1.944 2.642", "H 1.843 3.277 -2.436", "H 1.325 1.483 -3.416", "H 2.641 2.159 -0.934"], "saddle 2": ["N 1.684 -0.794 -0.989", "Si 0.315 -0.562 0.047", "N -0.803 -0.958 -1.649", "N 1.305 -0.019 1.495", "N -0.491 -1.905 0.852", "Si 0.293 -3.451 0.791", "Si -2.032 -1.655 1.610", "O 0.832 2.868 -0.026", "P -0.670 2.397 0.138", "O -1.072 2.792 1.576", "O -0.648 0.832 0.058", "O -1.573 2.954 -0.910", "O -0.743 1.733 -3.264", "O 0.028 1.373 3.225", "O 1.816 1.843 -2.214", "H 1.634 -1.328 -1.854", "H 2.606 -0.883 -0.568", "H -0.685 -0.232 -2.367", "H -1.801 -0.968 -1.423", "H 0.588 0.725 2.527", "H 2.052 0.634 1.241", "H -0.451 -4.414 1.636", "H 0.355 -3.985 -0.596", "H 1.692 -3.355 1.286", "H -2.491 -2.935 2.199", "H -1.968 -0.631 2.680", "H -3.047 -1.199 0.622", "H -0.597 -1.861 -2.084", "H 1.773 -0.806 1.950", "H 1.891 0.920 -1.866", "H -1.150 2.233 -2.517", "H -1.010 2.197 -4.070", "H 1.270 2.556 -0.890", "H -0.576 2.182 2.384", "H 0.985 1.824 -2.746", "H 0.692 1.879 3.719"], "intermediate 2": ["N 1.628 -0.806 -1.036", "Si 0.241 -0.528 -0.053", "N -0.888 -0.918 -1.624", "N 1.429 0.071 1.389", "N -0.467 -1.807 0.905", "Si 0.374 -3.330 0.960", "Si -2.002 -1.563 1.688", "O 0.951 2.844 -0.096", "P -0.596 2.481 0.086", "O -1.014 2.981 1.437", "O -0.625 0.885 0.100", "O -1.394 2.938 -1.105", "O -0.697 1.553 -3.303", "O -0.035 1.517 3.495", "O 1.885 1.810 -2.364", "H 1.567 -1.348 -1.896", "H 2.557 -0.895 -0.629", "H -0.787 -0.200 -2.360", "H -1.879 -0.917 -1.369", "H 0.897 0.434 2.201", "H 2.035 0.843 1.092", "H -0.292 -4.217 1.941", "H 0.384 -4.000 -0.367", "H 1.787 -3.125 1.368", "H -2.482 -2.864 2.210", "H -1.911 -0.603 2.816", "H -2.999 -1.032 0.724", "H -0.702 -1.830 -2.051", "H 2.047 -0.666 1.742", "H 1.953 0.905 -1.982", "H -1.045 2.118 -2.561", "H -1.097 1.893 -4.117", "H 1.340 2.554 -0.977", "H -0.767 0.980 3.833", "H 1.043 1.769 -2.877", "H -0.440 2.074 2.779"], "saddle 3": ["N 1.305 1.130 1.136", "Si 0.145 -0.279 0.373", "N 1.649 -1.209 0.067", "N -0.825 -1.646 -0.623", "N -0.762 -0.490 1.836", "Si -2.005 0.664 2.258", "Si -0.460 -1.808 2.938", "O 0.244 2.493 -2.427", "P -0.541 1.203 -2.248", "O -0.438 0.873 -0.644", "O -2.024 1.323 -2.541", "O 0.117 0.000 -2.940", "O -3.468 -0.594 -1.331", "O 2.654 2.194 -1.340", "O 2.507 -0.361 -2.143", "H 1.942 1.524 0.423", "H 0.740 1.918 1.464", "H 2.402 -1.076 0.748", "H 1.531 -2.220 -0.043", "H 1.777 2.411 -1.777", "H -0.479 -1.687 -1.591", "H -1.493 2.051 2.133", "H -2.385 0.404 3.667", "H -3.208 0.531 1.402", "H -1.741 -2.395 3.399", "H 0.306 -1.364 4.130", "H 0.328 -2.839 2.221", "H 1.583 -0.232 -2.592", "H 2.151 -0.803 -1.069", "H -0.782 -2.595 -0.239", "H -1.825 -1.388 -0.707", "H 1.874 0.832 1.935", "H -3.895 -0.181 -0.566", "H 3.272 2.895 -1.595", "H -2.982 0.149 -1.786", "H 2.785 0.572 -1.928"], "intermediate 3": ["N 1.317 1.133 1.095", "Si 0.129 -0.242 0.362", "N 1.675 -1.246 0.116", "N -0.794 -1.613 -0.642", "N -0.752 -0.468 1.829", "Si -1.966 0.706 2.293", "Si -0.510 -1.827 2.900", "O 0.230 2.438 -2.537", "P -0.571 1.169 -2.295", "O -0.420 0.898 -0.672", "O -2.065 1.319 -2.526", "O 0.032 -0.072 -2.951", "O -3.454 -0.603 -1.265", "O 2.586 2.243 -1.305", "O 2.613 -0.362 -2.295", "H 1.937 1.532 0.364", "H 0.762 1.924 1.436", "H 2.396 -1.110 0.835", "H 1.525 -2.260 0.053", "H 1.727 2.413 -1.794", "H -0.467 -1.591 -1.621", "H -1.421 2.081 2.186", "H -2.326 0.415 3.702", "H -3.182 0.612 1.451", "H -1.806 -2.466 3.230", "H 0.144 -1.407 4.164", "H 0.361 -2.803 2.202", "H 1.691 -0.274 -2.669", "H 2.126 -0.958 -0.813", "H -0.719 -2.576 -0.299", "H -1.805 -1.379 -0.698", "H 1.901 0.836 1.885", "H -3.879 -0.188 -0.500", "H 3.144 3.021 -1.453", "H -2.993 0.146 -1.740", "H 2.832 0.558 -2.027"], "saddle 4": ["N -0.915 -1.440 1.178", "Si -0.513 0.153 0.177", "N 0.066 1.962 -0.066", "N -1.904 0.916 1.250", "N -1.205 -0.208 -1.355", "Si -0.282 -1.260 -2.419", "Si -2.707 0.400 -2.005", "O 3.386 0.207 -0.627", "P 2.607 -0.245 0.601", "O 1.052 -0.351 0.111", "O 2.969 -1.653 1.054", "O 2.604 0.781 1.730", "O 2.096 2.010 -2.062", "O 0.328 0.707 3.022", "O 1.070 -3.485 0.792", "H -1.876 -1.782 1.067", "H -0.272 -2.222 0.928", "H 0.777 2.010 -0.832", "H -0.665 2.640 -0.309", "H 0.275 1.469 3.618", "H -2.723 0.312 1.386", "H 0.071 -2.532 -1.754", "H -1.181 -1.553 -3.565", "H 0.944 -0.610 -2.933", "H -3.735 -0.666 -2.090", "H -2.491 0.950 -3.365", "H -3.207 1.481 -1.123", "H 1.106 -4.039 1.585", "H 0.534 2.330 0.771", "H -2.267 1.824 0.939", "H -1.480 1.064 2.181", "H -0.768 -1.292 2.185", "H 2.598 2.837 -2.028", "H 1.244 0.761 2.610", "H 2.648 1.345 -1.551", "H 1.815 -2.822 0.901"], "intermediate 4": ["N -1.356 1.089 -0.922", "Si -0.371 0.304 0.560", "N 1.036 1.681 0.252", "N 0.808 -0.386 1.963", "N -1.618 -0.986 0.849", "Si -2.781 -0.699 2.096", "Si -1.591 -2.448 -0.064", "O 2.733 -0.550 -1.745", "P 1.256 -0.746 -1.937", "O 0.505 -0.751 -0.558", "O 1.095 -2.264 -2.464", "O 0.555 0.191 -2.893", "O 1.131 2.817 -2.531", "O -1.179 1.411 1.617", "O 3.498 -0.233 0.801", "H -0.919 0.858 -1.829", "H -2.312 0.727 -0.936", "H 1.984 1.296 0.350", "H 1.014 2.136 -0.677", "H -0.701 1.754 2.382", "H 0.590 -1.373 2.123", "H -3.587 -1.945 2.259", "H -3.765 0.375 1.799", "H -2.185 -0.436 3.432", "H -1.657 -2.227 -1.535", "H -2.793 -3.255 0.279", "H -0.414 -3.316 0.207", "H 4.255 0.370 0.834", "H 0.961 2.440 0.933", "H 0.699 0.078 2.870", "H 1.810 -0.343 1.714", "H -1.430 2.108 -0.862", "H 0.333 3.317 -2.759", "H 0.175 -2.504 -2.668", "H 0.923 1.880 -2.776", "H 3.299 -0.367 -0.164"], "saddle 5": ["N 2.072 0.049 -0.605", "Si 0.219 0.639 -0.596", "N 0.880 2.436 -0.149", "N -1.538 1.446 -0.581", "N -0.549 -1.141 -0.868", "Si 0.114 -2.492 0.112", "Si -0.988 -1.512 -2.562", "O -0.814 2.266 2.228", "P -0.453 0.810 2.435", "O 0.161 0.261 1.079", "O -1.754 -0.070 2.649", "O 0.541 0.512 3.531", "O 2.951 0.049 2.223", "O 0.269 0.956 -2.280", "O -2.722 -0.789 0.466", "H 2.682 0.714 -1.093", "H 2.437 -0.037 0.364", "H 0.411 2.759 0.714", "H 1.885 2.498 0.038", "H 1.097 0.811 -2.756", "H -1.738 1.953 -1.447", "H -0.135 -3.740 -0.649", "H 1.570 -2.364 0.310", "H -0.580 -2.564 1.409", "H 0.215 -1.647 -3.408", "H -1.932 -0.499 -3.071", "H -1.692 -2.819 -2.539", "H -3.284 -1.576 0.492", "H 0.686 3.117 -0.889", "H -1.631 2.106 0.203", "H -2.291 0.752 -0.429", "H 2.238 -0.848 -1.069", "H 2.112 0.173 2.734", "H -2.219 -0.406 1.739", "H 3.342 -0.764 2.574", "H -1.562 -1.038 -0.306"], "intermediate 5": ["N -1.286 1.482 -0.892", "Si -0.003 0.786 0.366", "N 1.204 2.225 -0.135", "N 1.398 0.251 1.619", "N -1.129 -0.815 0.833", "Si -2.348 -0.538 2.134", "Si -1.670 -1.795 -0.602", "O 3.091 0.252 -0.777", "P 2.074 -0.704 -1.411", "O 0.633 -0.231 -0.844", "O 2.258 -2.148 -0.945", "O 1.960 -0.564 -2.925", "O -0.142 1.013 -3.536", "O -0.818 1.721 1.545", "O 1.079 -2.609 1.395", "H -0.962 1.340 -1.871", "H -2.231 1.097 -0.828", "H 2.103 1.788 -0.428", "H 0.888 2.797 -0.923", "H -0.390 1.893 2.393", "H 1.287 -0.694 2.006", "H -2.983 -1.852 2.399", "H -3.370 0.398 1.629", "H -1.679 -0.088 3.367", "H -0.639 -2.779 -0.958", "H -2.034 -0.920 -1.727", "H -2.895 -2.503 -0.157", "H 0.800 -3.533 1.467", "H 1.395 2.877 0.632", "H 1.532 0.885 2.413", "H 2.291 0.225 1.097", "H -1.407 2.489 -0.748", "H 0.658 0.449 -3.333", "H 1.537 -2.520 0.504", "H 0.210 1.799 -3.978", "H -0.412 -1.472 1.221"], "saddle 6": ["N -1.197 1.547 -0.952", "Si 0.126 0.972 0.283", "N 1.330 2.324 -0.230", "N 1.431 0.338 1.563", "N -1.322 -1.080 0.925", "Si -2.461 -0.703 2.208", "Si -1.841 -1.942 -0.523", "O 3.060 0.240 -0.864", "P 2.013 -0.724 -1.429", "O 0.593 -0.203 -0.803", "O 2.184 -2.154 -0.934", "O 1.825 -0.616 -2.937", "O -0.004 1.243 -3.547", "O -0.771 1.738 1.469", "O 1.207 -2.570 1.506", "H -0.833 1.499 -1.928", "H -2.040 0.966 -0.932", "H 2.194 1.833 -0.559", "H 1.010 2.924 -0.998", "H -0.467 1.720 2.387", "H 1.231 -0.611 1.908", "H -3.182 -1.922 2.661", "H -3.463 0.253 1.685", "H -1.732 -0.141 3.366", "H -0.764 -2.827 -1.002", "H -2.250 -0.990 -1.581", "H -3.038 -2.766 -0.204", "H 0.913 -3.486 1.606", "H 1.591 2.951 0.539", "H 1.578 0.936 2.383", "H 2.338 0.260 1.071", "H -1.513 2.504 -0.767", "H 0.708 0.567 -3.350", "H 1.581 -2.496 0.579", "H 0.468 2.015 -3.890", "H -0.504 -1.598 1.291"], "the products' complex": ["N 0.403 -2.861 0.730", "Si -0.772 -1.456 0.015", "N -1.885 -0.022 -0.716", "N -1.204 -2.464 -1.286", "N 1.323 2.025 -2.263", "Si 0.371 3.385 -1.798", "Si 1.131 0.979 -3.620", "O 1.888 -0.645 2.017", "P 1.615 0.270 0.845", "O 0.551 -0.435 -0.113", "O 0.886 1.602 1.339", "O 2.771 0.698 -0.003", "O -0.108 -1.168 3.708", "O -1.631 -1.352 1.426", "O -0.937 1.402 3.261", "H -0.101 -3.647 1.153", "H 1.020 -2.456 1.448", "H -1.785 0.830 -0.156", "H -1.627 0.231 -1.675", "H -1.169 -1.487 2.283", "H -1.831 1.367 2.888", "H 1.169 4.289 -0.933", "H -0.871 3.031 -1.055", "H -0.045 4.105 -3.029", "H 0.013 0.003 -3.474", "H 0.845 1.792 -4.830", "H 2.380 0.201 -3.818", "H -0.759 0.487 3.583", "H -2.883 -0.253 -0.725", "H -1.837 -2.190 -2.032", "H -0.866 -3.413 -1.408", "H 1.022 -3.252 0.013", "H 0.122 -1.701 4.484", "H 0.182 1.496 2.045", "H 0.733 -1.007 3.199", "H 1.887 1.614 -1.503"], "saddle 7": ["N -2.279 -0.776 0.355", "Si -0.451 -0.617 0.267", "N -0.158 0.280 1.702", "N -0.255 0.235 -1.206", "N 0.250 -2.177 0.284", "Si 0.331 -3.141 -1.182", "Si 0.914 -2.827 1.776", "O -0.346 3.005 -1.150", "P 0.111 3.623 0.262", "O -0.885 2.914 1.325", "O 1.521 3.191 0.568", "O -0.213 5.080 0.239", "O -3.297 1.831 0.343", "O 2.486 0.631 0.356", "O 2.511 -0.104 -2.377", "H -2.595 -1.233 1.220", "H -2.676 -1.325 -0.419", "H 0.823 0.421 1.944", "H -0.681 0.010 2.538", "H 2.975 0.454 -3.020", "H 0.650 0.137 -1.680", "H 1.666 -3.041 -1.821", "H 0.062 -4.560 -0.852", "H -0.698 -2.645 -2.125", "H 2.039 -2.000 2.269", "H -0.128 -2.890 2.828", "H 1.406 -4.191 1.475", "H -0.297 2.003 -1.167", "H -0.615 1.964 1.521", "H -0.998 0.104 -1.896", "H 2.795 -1.010 -2.576", "H -2.737 0.177 0.326", "H -3.474 2.145 -0.557", "H 2.144 1.558 0.371", "H -2.522 2.354 0.645", "H 2.621 0.419 -0.588"], "intermediate 6": ["N -2.028 -0.807 0.387", "Si -0.121 -0.366 0.185", "N -0.187 0.408 1.747", "N -0.492 0.389 -1.342", "N 0.432 -2.023 0.124", "Si 0.243 -2.929 -1.347", "Si 1.122 -2.724 1.560", "O -0.707 3.150 -1.172", "P 0.095 3.621 0.136", "O -0.785 3.045 1.359", "O 1.441 2.924 0.163", "O 0.060 5.110 0.184", "O -3.320 1.831 0.666", "O 1.628 0.361 0.065", "O 3.253 -0.416 -1.863", "H -2.207 -1.376 1.220", "H -2.409 -1.336 -0.403", "H 0.695 0.521 2.246", "H -0.910 0.128 2.408", "H 4.068 -0.804 -1.504", "H 0.273 0.478 -2.011", "H 1.185 -2.484 -2.408", "H 0.489 -4.363 -1.072", "H -1.133 -2.765 -1.883", "H 2.204 -1.869 2.108", "H 0.102 -2.894 2.627", "H 1.683 -4.053 1.223", "H -0.697 2.149 -1.264", "H -0.562 2.077 1.560", "H -1.339 0.118 -1.840", "H 2.859 -1.122 -2.400", "H -2.598 0.056 0.477", "H -3.656 2.147 -0.187", "H 1.630 1.383 0.074", "H -2.538 2.392 0.845", "H 2.231 0.041 -0.670"], "saddle 8": ["N -2.684 -0.947 0.424", "Si -0.714 -0.403 0.388", "N -1.037 0.504 1.872", "N -1.010 0.245 -1.168", "N -0.196 -2.079 0.564", "Si -0.797 -3.399 -0.385", "Si 1.138 -2.425 1.627", "O -0.051 3.531 -0.895", "P 0.286 3.594 0.659", "O -1.044 3.115 1.372", "O 1.394 2.553 0.936", "O 0.621 4.980 1.085", "O 1.653 2.331 -2.490", "O 0.977 0.229 0.442", "O 2.425 -0.258 -1.811", "H -2.912 -1.535 1.232", "H -3.004 -1.454 -0.407", "H -0.254 0.523 2.527", "H -1.873 0.272 2.407", "H 2.086 -0.974 -2.371", "H -0.320 0.808 -1.654", "H -1.500 -2.882 -1.584", "H 0.327 -4.267 -0.821", "H -1.755 -4.254 0.368", "H 1.018 -3.850 2.040", "H 2.469 -2.271 0.987", "H 1.091 -1.582 2.845", "H 0.610 3.041 -1.477", "H -1.106 2.092 1.538", "H -1.890 0.198 -1.670", "H 3.378 -0.422 -1.734", "H -3.287 -0.120 0.489", "H 1.922 1.405 -2.287", "H 1.190 1.418 0.686", "H 1.314 2.305 -3.398", "H 1.533 -0.019 -0.334"], "intermediate 7": ["N -1.428 -0.999 -0.889", "Si -0.280 -0.229 0.562", "N 0.726 -1.631 0.390", "N 0.999 0.475 1.884", "N -1.627 -0.155 1.674", "Si -1.944 -1.548 2.666", "Si -2.581 1.299 1.750", "O 2.363 -1.335 -1.897", "P 2.119 0.009 -2.736", "O 0.654 -0.208 -3.353", "O 3.144 0.044 -3.819", "O 2.061 1.190 -1.780", "O 3.525 0.998 0.506", "O -0.131 1.160 -0.330", "O -1.181 1.647 -2.826", "H -2.218 -0.382 -1.098", "H -1.830 -1.914 -0.666", "H 0.333 -2.503 0.040", "H 1.794 -1.414 -1.079", "H 4.083 0.210 0.431", "H 1.944 0.625 1.481", "H -3.112 -1.274 3.533", "H -0.769 -1.872 3.517", "H -2.226 -2.743 1.828", "H -3.179 1.614 0.427", "H -1.756 2.464 2.161", "H -3.667 1.106 2.738", "H -0.962 2.547 -3.114", "H 1.429 -1.840 1.097", "H 1.112 -0.126 2.706", "H 0.687 1.385 2.234", "H -0.908 -1.104 -1.768", "H 3.064 1.065 -0.369", "H 0.005 0.543 -3.216", "H 0.738 1.268 -0.822", "H -0.982 1.628 -1.862"], "saddle 9": ["N -0.404 -1.167 -0.742", "Si -0.366 -0.335 0.843", "N 0.139 1.303 -0.118", "N -0.753 -2.075 1.710", "N -1.840 0.371 1.455", "Si -1.753 1.268 2.949", "Si -3.329 0.191 0.570", "O 2.691 0.937 -1.483", "P 2.539 -0.317 -2.328", "O 1.969 -1.499 -1.495", "O 4.065 -0.745 -2.690", "O 1.762 -0.111 -3.612", "O -0.810 0.573 -3.053", "O 0.970 -0.277 1.786", "O 3.213 0.987 1.117", "H 0.772 -1.371 -1.107", "H -0.884 -2.069 -0.778", "H 1.049 1.243 -0.618", "H -0.554 1.578 -0.821", "H 1.763 0.288 1.566", "H -1.650 -2.492 1.440", "H -3.072 1.889 3.206", "H -0.718 2.330 2.859", "H -1.398 0.383 4.087", "H -3.515 -1.233 0.189", "H -3.315 0.989 -0.684", "H -4.459 0.632 1.416", "H 3.115 0.973 0.122", "H 0.218 2.093 0.530", "H -0.783 -1.964 2.728", "H -0.031 -2.780 1.525", "H -0.757 -0.598 -1.534", "H 0.113 0.336 -3.340", "H 4.116 -1.507 -3.291", "H -1.388 0.254 -3.762", "H 3.288 1.923 1.354"], "intermediate 8": ["N -0.415 -1.212 -0.754", "Si -0.370 -0.337 0.850", "N 0.173 1.257 -0.144", "N -0.788 -2.067 1.713", "N -1.829 0.397 1.436", "Si -1.745 1.367 2.889", "Si -3.377 0.237 0.648", "O 2.699 0.946 -1.475", "P 2.586 -0.319 -2.326", "O 2.118 -1.528 -1.512", "O 4.136 -0.608 -2.772", "O 1.766 -0.109 -3.592", "O -0.802 0.452 -3.016", "O 0.969 -0.306 1.782", "O 3.214 0.926 1.114", "H 0.607 -1.438 -1.044", "H -0.938 -2.093 -0.774", "H 1.086 1.177 -0.644", "H -0.516 1.537 -0.850", "H 1.775 0.245 1.561", "H -1.679 -2.489 1.429", "H -3.066 2.020 3.054", "H -0.689 2.401 2.766", "H -1.453 0.535 4.083", "H -3.263 -0.834 -0.371", "H -3.785 1.498 -0.020", "H -4.424 -0.128 1.633", "H 3.117 0.939 0.116", "H 0.268 2.055 0.491", "H -0.843 -1.943 2.729", "H -0.063 -2.776 1.554", "H -0.759 -0.634 -1.555", "H 0.135 0.258 -3.306", "H 4.220 -1.387 -3.345", "H -1.369 0.109 -3.722", "H 3.306 1.854 1.376"], "held point 1": ["N -2.082 -0.111 -1.273", "Si -0.838 -0.281 0.240", "N -0.394 -1.948 -0.495", "N 0.681 -0.524 1.386", "N -2.072 -0.389 1.449", "Si -2.870 -1.839 2.000", "Si -2.547 1.110 2.222", "O 2.756 -0.529 -0.339", "P 2.501 -0.758 -1.826", "O 1.313 0.288 -2.290", "O 1.814 -2.093 -2.103", "O 3.725 -0.441 -2.673", "O 1.990 2.494 0.197", "O -0.403 1.263 -0.098", "O 4.073 2.134 -1.669", "H -2.600 0.769 -1.189", "H -2.785 -0.854 -1.353", "H 0.453 -1.957 -1.163", "H -0.139 -2.634 0.225", "H 0.496 1.648 0.070", "H 1.567 -0.540 0.800", "H -2.347 -2.989 1.225", "H -4.337 -1.746 1.799", "H -2.616 -2.073 3.443", "H -3.156 2.055 1.254", "H -1.395 1.772 2.880", "H -3.556 0.749 3.248", "H 3.999 2.758 -2.406", "H -1.154 -2.388 -1.026", "H 0.660 -1.380 1.950", "H 0.766 0.251 2.050", "H -1.593 -0.063 -2.175", "H 1.847 3.453 0.213", "H 1.488 1.203 -2.021", "H 2.714 2.355 -0.462", "H 4.041 1.236 -2.090"], "intermediate 9": ["N -1.506 -0.365 -0.798", "Si -0.131 0.327 0.374", "N 0.336 -1.534 0.741", "N 1.499 0.790 1.310", "N -1.190 0.504 1.817", "Si -1.951 -0.750 2.733", "Si -1.492 2.142 2.332", "O 3.413 -0.254 -0.489", "P 2.458 -0.691 -1.573", "O 1.008 0.161 -1.182", "O 2.014 -2.143 -1.450", "O 2.747 -0.218 -2.976", "O -0.473 -2.526 -2.456", "O -0.436 1.933 -0.133", "O 0.551 1.284 -3.481", "H -2.310 -0.750 -0.293", "H -1.181 -1.105 -1.453", "H -0.474 -2.163 0.758", "H 0.968 -1.932 0.012", "H 0.297 2.434 -0.516", "H 2.349 0.454 0.810", "H -2.317 -1.877 1.830", "H -3.193 -0.262 3.376", "H -1.074 -1.319 3.794", "H -2.494 2.879 1.522", "H -0.259 2.958 2.452", "H -2.057 2.052 3.710", "H 0.711 2.240 -3.518", "H 0.814 -1.673 1.637", "H 1.528 0.419 2.265", "H 1.592 1.806 1.400", "H -1.874 0.400 -1.370", "H 0.474 -2.431 -2.174", "H 0.688 0.690 -1.982", "H -0.472 -2.344 -3.407", "H 1.433 0.862 -3.624"], "saddle 10": ["N -1.510 -0.365 -0.813", "Si -0.094 0.329 0.325", "N 0.335 -1.546 0.750", "N 1.516 0.798 1.312", "N -1.166 0.514 1.784", "Si -1.938 -0.739 2.686", "Si -1.452 2.151 2.299", "O 3.407 -0.208 -0.535", "P 2.376 -0.643 -1.554", "O 0.974 0.169 -1.164", "O 2.004 -2.121 -1.446", "O 2.641 -0.183 -2.986", "O -0.471 -2.587 -2.423", "O -0.432 1.953 -0.132", "O 0.575 1.212 -3.286", "H -2.324 -0.710 -0.296", "H -1.203 -1.129 -1.445", "H -0.481 -2.165 0.761", "H 0.974 -1.953 0.033", "H 0.273 2.433 -0.587", "H 2.373 0.479 0.814", "H -2.371 -1.831 1.769", "H -3.144 -0.235 3.385", "H -1.052 -1.372 3.703", "H -2.452 2.907 1.503", "H -0.217 2.963 2.433", "H -2.019 2.066 3.678", "H 0.721 2.174 -3.282", "H 0.798 -1.674 1.655", "H 1.537 0.418 2.262", "H 1.592 1.814 1.412", "H -1.854 0.394 -1.408", "H 0.475 -2.457 -2.143", "H 0.603 0.817 -2.200", "H -0.474 -2.433 -3.380", "H 1.480 0.760 -3.481"]}, "run_times": ["search by a learned potential (OrbMol-v2) plus a model of solvation (36 atoms): 1,124 s on 32 vCPUs (AMD EPYC).", "convergence of saddles, with the descents to their ends, by B3LYP-D4 in C-PCM water, in PySCF, 18 runs (36 atoms): 509 to 4,068 s each on 16 vCPUs (AMD EPYC, Intel Xeon).", "relaxation of the lowest candidates by B3LYP-D4 in C-PCM water, in PySCF, 12 runs (36 atoms): 103 to 1,202 s each on 16 vCPUs (AMD EPYC, Intel Xeon).", "vibrations by B3LYP-D4 in C-PCM water, in PySCF, 22 runs (36 atoms): 1,327 to 2,756 s each on 32 vCPUs (AMD EPYC, Intel Xeon).", "search by a learned potential (OrbMol-v2) plus a model of solvation, 3 runs (17 to 19 atoms): 112 to 428 s each on 16 vCPUs (AMD EPYC, Intel Xeon).", "relaxation of the lowest candidates by B3LYP-D4 in C-PCM water, in PySCF, 2 runs (17 to 19 atoms): 192 to 196 s each on 8 vCPUs (AMD EPYC, Intel Xeon).", "vibrations by B3LYP-D4 in C-PCM water, in PySCF, 3 runs (17 to 19 atoms): 212 to 262 s each on 16 vCPUs (AMD EPYC).", "relaxation of the lowest candidates by B3LYP-D4 in C-PCM water, in PySCF, 3 runs (8 to 17 atoms): 53 to 276 s each on 4 vCPUs (AMD EPYC).", "search by a learned potential (OrbMol-v2) plus a model of solvation, 2 runs (8 to 10 atoms): 133 to 161 s each on 4 vCPUs (AMD EPYC).", "vibrations by B3LYP-D4 in C-PCM water, in PySCF, 2 runs (8 to 10 atoms): 79 to 86 s each on 4 vCPUs (AMD EPYC).", "def2-TZVPD single points in PySCF, in four functionals in SMD water, and in ωB97M-V also in C-PCM and a vacuum, 22 runs (36 atoms): 840 to 1,520 s each on 8 vCPUs (AMD EPYC, Intel Xeon).", "def2-TZVPD single points in PySCF, in four functionals in SMD water, and in ωB97M-V also in C-PCM and a vacuum, 5 runs (8 to 19 atoms): 84 to 296 s each on 4 vCPUs (AMD EPYC)."]}